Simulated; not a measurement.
{"material": "amorphous SiO₂/largely crystalline HfO₂ with an oxide layer of 75% Gd and 25% In", "family": "dipole layers between amorphous silica and largely crystalline hafnia", "design": {"dopant": "Gd", "codopant": "In", "share": 25}, "added_cations_1e14_per_cm2": {"Gd": 5.44, "In": 1.81}, "method": "Learned potentials made this structure. NEP89 quenched the two films, and PET-MAD relaxed them, and then, with every mass set to 25 u, melted the middle of the stack at 5000 K, held it at 3200 K for 4.5 ps, cooled it to 1400 K in 9 ps and then to 100 K, and relaxed it. r²SCAN in VASP at 420 eV (PAW, Γ point, dipole correction) then relaxed it for up to 12 steps, towards 0.12 eV/Å. Atoms tagged 0 stayed where the potentials put them, and those tagged 2 moved as one body. A threshold shift is the vacuum step of a blank, which is the same stack with a layer of HfO₂, less this stack's. The learned potential is poor for open 4f shells, so it melted Y in place of Gd, and only the DFT relaxation tells the two apart. There Gd is trivalent, with its 4f electrons held in the core, so their levels are left out of the gap. Our DFT code has no PAW file of Eu, Gd or Yb with 4f in the core, so VASP calculated these cells. The undoped ones are our DFT code's.", "check_against_measurements": "This method missed its check: for six elements, differences between mean shifts were 0.32 V off, where 0.25 was allowed and predicting no change gives 0.44. That supports a large change's direction, and not its size. The other quantities are unchecked. Measured with Gd alone, in other stacks: about −0.35 V from a cap of unknown dose, though +0.11 V without the gate's silicon overlayer (Caraveo-Frescas et al., Applied Physics Letters, 2012). No measured shift was compared for In.", "limits": "There is no silicon channel, gate metal or fixed charge, and the layer was put at the interface by hand. The potentials have no explicit long-range electrostatics. PET-MAD's energies favour large dipoles more than r²SCAN's do, so it probably exaggerates differences between layers. The slab's free faces can set its gap. The melt's height is fixed by an assumed volume for each oxide, which the added thickness mostly repeats.", "note": "This is one small glass. Its step scatters from glass to glass by 0.6 to 1.2 V, depending on the layer, so only the mean of many is a prediction. A state's shares are of its weight inside VASP's PAW spheres, and another division would give other shares.", "zero_of_the_shifts": "The blank only adds HfO₂ to HfO₂, which should shift nothing, yet its vacuum step lies 0.26 ± 0.05 V from that of the stack with no layer, for an unknown cause. So the zero of these shifts is unsure by about that much, and those from the blank were mostly more negative than the measured ones.", "threshold_shift_of_all_cells_V": {"mean": -0.324, "standard_error": 0.075, "cells": 127, "mean_from_the_stack_with_no_layer": -0.064}, "r2SCAN": {"vacuum_step_hafnia_less_silica_eV": -2.038, "slab_gap_eV": 3.291, "highest_filled_state_shares": {"Si": 0.0, "O": 0.92, "Hf": 0.05, "Gd": 0.03, "In": 0.0}, "lowest_empty_state_shares": {"Si": 0.0, "O": 0.34, "Hf": 0.27, "Gd": 0.06, "In": 0.34}, "threshold_shift_V": 0.771, "largest_force_left_eV_per_angstrom": 0.052, "dopants": {"Gd": {"effective_coordination_number": 5.12, "oxygen_bond_angstrom": 2.286, "share_of_its_oxygens_on_Si": 0.54, "share_of_its_oxygens_on_Hf": 0.5}, "In": {"effective_coordination_number": 4.64, "oxygen_bond_angstrom": 2.145, "share_of_its_oxygens_on_Si": 0.1, "share_of_its_oxygens_on_Hf": 0.8}}, "Si_O_Si_bridges": 42, "oxygens_on_one_Si": 12, "O_O_bonds": 0}, "structure_from_the_learned_potentials": {"cell_angstrom": [10.5, 10.5, 29.0], "elements": "Si O Si O O O O O O Si O O Si O O O Si O O O Si O O O Si O O O O O Si O Si Si Si Si Si Si O O O O O Si Si O O O Si O O Si O Si Si O O Si O Si O O O O Si O O O O O Si O O O O Hf O O O O Hf O O Hf O Hf Hf O O O O O Hf O Hf O Hf O Hf Hf Hf O Hf O Hf O Hf O Hf O O Hf O O Hf O Hf O O O O O O Hf Hf Hf Hf O O O O Hf O O O O O O O O O Hf O O O Gd O Gd Gd Gd O O O Gd O O In Gd O O In O O O", "tags": "11010110011110111000000011111010111100011100100100101001100110111001000112222112122212121111211211121212221122211211221112111221122222221111221211111111111111111111", "positions_angstrom": [[1.263, 8.84, 14.852], [2.017, 9.07, 16.279], [9.562, 9.841, 6.367], [9.585, 9.951, 10.429], [8.583, 8.67, 5.759], [2.013, 7.683, 14.074], [9.514, 1.043, 12.484], [3.155, 3.699, 7.922], [9.185, 4.072, 5.662], [2.894, 2.626, 13.357], [3.18, 0.35, 9.774], [8.441, 4.723, 14.067], [8.01, 7.407, 9.371], [2.905, 9.26, 7.655], [3.916, 8.228, 9.841], [6.27, 3.563, 9.957], [2.838, 9.301, 9.28], [1.441, 1.63, 7.358], [7.373, 2.01, 5.842], [2.531, 6.176, 7.372], [7.741, 3.559, 6.293], [5.068, 5.57, 7.652], [2.299, 7.861, 5.431], [6.284, 1.317, 8.113], [2.384, 1.51, 10.612], [7.275, 5.126, 11.887], [9.598, 7.664, 9.304], [3.308, 2.322, 11.71], [7.317, 10.47, 11.759], [8.574, 0.166, 7.384], [7.117, 8.826, 12.16], [7.752, 3.458, 7.949], [3.981, 6.757, 10.579], [7.091, 2.471, 9.051], [6.971, 4.526, 13.37], [8.697, 0.586, 11.104], [7.122, 0.737, 6.857], [2.515, 6.272, 5.754], [0.587, 4.054, 7.377], [1.589, 2.597, 9.668], [3.522, 6.773, 12.068], [3.194, 5.62, 9.711], [2.121, 0.061, 5.454], [1.067, 1.28, 5.789], [6.666, 5.114, 10.393], [4.037, 5.784, 5.277], [10.129, 0.573, 5.454], [0.225, 5.237, 14.95], [3.575, 5.255, 8.206], [0.416, 9.106, 6.879], [5.62, 8.86, 12.73], [7.108, 8.424, 6.458], [3.778, 1.497, 14.091], [5.492, 5.781, 6.091], [1.964, 9.177, 6.328], [7.411, 8.076, 10.742], [5.478, 6.17, 10.408], [1.657, 3.068, 8.094], [7.347, 8.009, 8.017], [0.61, 0.929, 12.901], [7.772, 5.797, 9.423], [6.373, 9.893, 6.298], [1.261, 2.278, 13.474], [1.352, 0.619, 11.507], [10.435, 8.519, 10.417], [0.985, 2.749, 5.08], [1.237, 5.369, 5.206], [8.159, 1.738, 10.078], [6.233, 7.219, 5.825], [6.572, 4.59, 5.765], [0.334, 4.105, 5.777], [1.381, 8.859, 9.791], [9.304, 1.946, 18.399], [2.331, 8.209, 22.1], [0.568, 3.276, 23.915], [4.08, 7.096, 22.387], [5.825, 5.689, 21.901], [0.594, 1.553, 20.305], [4.103, 9.586, 20.413], [7.584, 0.469, 23.852], [7.412, 2.846, 18.513], [4.076, 3.28, 23.913], [0.574, 0.467, 23.858], [4.073, 1.845, 22.388], [7.65, 9.632, 19.587], [0.58, 7.093, 22.393], [9.335, 5.844, 19.798], [7.572, 3.278, 23.911], [6.785, 0.5, 14.713], [8.204, 8.468, 13.328], [5.429, 9.059, 18.163], [7.649, 3.821, 16.723], [9.322, 4.428, 23.488], [9.146, 7.043, 18.178], [5.936, 5.573, 19.765], [2.318, 0.432, 21.903], [9.271, 0.449, 19.82], [2.019, 6.418, 17.77], [9.439, 3.652, 15.538], [2.322, 4.428, 23.488], [2.363, 10.428, 19.797], [5.824, 2.96, 22.093], [5.666, 0.05, 19.841], [4.072, 5.719, 23.854], [0.57, 1.842, 22.386], [4.086, 8.528, 23.915], [7.384, 8.114, 18.247], [0.592, 6.938, 20.236], [5.825, 4.429, 23.482], [7.579, 8.528, 23.913], [5.83, 8.212, 22.092], [3.727, 8.089, 17.153], [2.633, 3.823, 19.067], [9.323, 5.688, 21.907], [2.174, 5.71, 19.643], [5.983, 5.552, 14.239], [9.333, 9.681, 23.484], [9.333, 8.21, 22.1], [4.156, 3.663, 16.64], [7.861, 9.297, 16.728], [5.562, 3.774, 18.997], [0.584, 8.525, 23.92], [3.025, 4.108, 13.913], [4.035, 2.577, 18.293], [0.817, 2.765, 18.6], [7.575, 1.844, 22.382], [5.832, 9.678, 23.483], [7.473, 6.938, 20.23], [2.544, 8.79, 18.675], [5.827, 0.436, 21.901], [7.571, 5.721, 23.86], [7.58, 7.095, 22.387], [4.076, 0.469, 23.856], [2.321, 2.956, 22.103], [9.328, 0.435, 21.897], [2.316, 5.684, 21.905], [4.599, 8.98, 15.608], [6.174, 6.408, 17.893], [4.082, 6.36, 20.07], [0.229, 9.759, 19.239], [0.574, 5.717, 23.865], [2.331, 9.678, 23.488], [5.822, 1.308, 17.991], [9.322, 2.963, 22.095], [4.176, 1.577, 20.177], [5.594, 1.095, 13.067], [9.409, 1.786, 15.158], [4.342, 7.381, 13.868], [2.227, 4.908, 15.741], [9.852, 6.766, 13.61], [0.274, 4.492, 19.499], [7.446, 1.617, 20.242], [7.876, 4.444, 19.617], [8.808, 10.207, 14.816], [10.468, 7.73, 11.802], [3.989, 6.42, 15.988], [5.946, 10.325, 16.395], [0.564, 8.162, 17.788], [6.412, 3.041, 13.261], [2.365, 1.318, 18.243], [5.691, 5.017, 16.237], [10.263, 8.335, 15.358], [0.754, 10.196, 13.99], [0.657, 3.471, 16.776]]}, "structure_after_r2SCAN": {"cell_angstrom": [10.5, 10.5, 29.0], "elements": "Si O Si O O O O O O Si O O Si O O O Si O O O Si O O O Si O O O O O Si O Si Si Si Si Si Si O O O O O Si Si O O O Si O O Si O Si Si O O Si O Si O O O O Si O O O O O Si O O O O Hf O O O O Hf O O Hf O Hf Hf O O O O O Hf O Hf O Hf O Hf Hf Hf O Hf O Hf O Hf O Hf O O Hf O O Hf O Hf O O O O O O Hf Hf Hf Hf O O O O Hf O O O O O O O O O Hf O O O Gd O Gd Gd Gd O O O Gd O O In Gd O O In O O O", "tags": "11010110011110111000000011111010111100011100100100101001100110111001000112222112122212121111211211121212221122211211221112111221122222221111221211111111111111111111", "positions_angstrom": [[1.007, 8.899, 14.794], [1.742, 9.2, 16.209], [9.562, 9.841, 6.367], [9.502, 10.024, 10.359], [8.583, 8.67, 5.759], [1.766, 7.702, 14.082], [9.388, 1.114, 12.432], [3.155, 3.699, 7.922], [9.185, 4.072, 5.662], [2.747, 2.683, 13.385], [3.135, 0.367, 9.807], [8.109, 4.85, 14.13], [7.968, 7.422, 9.376], [2.905, 9.26, 7.655], [3.849, 8.244, 9.846], [6.194, 3.599, 9.924], [2.792, 9.326, 9.274], [1.441, 1.63, 7.358], [7.373, 2.01, 5.842], [2.531, 6.176, 7.372], [7.741, 3.559, 6.293], [5.068, 5.57, 7.652], [2.299, 7.861, 5.431], [6.284, 1.317, 8.113], [2.312, 1.526, 10.618], [7.179, 5.189, 11.882], [9.557, 7.676, 9.321], [3.222, 2.317, 11.75], [7.204, 10.532, 11.677], [8.574, 0.166, 7.384], [6.928, 8.908, 12.075], [7.752, 3.458, 7.949], [3.885, 6.774, 10.575], [7.042, 2.507, 9.034], [6.695, 4.661, 13.347], [8.602, 0.634, 11.054], [7.122, 0.737, 6.857], [2.515, 6.272, 5.754], [0.587, 4.054, 7.377], [1.557, 2.622, 9.671], [3.337, 6.796, 12.036], [3.149, 5.612, 9.701], [2.121, 0.061, 5.454], [1.067, 1.28, 5.789], [6.58, 5.15, 10.379], [4.037, 5.784, 5.277], [10.129, 0.573, 5.454], [-0.072, 5.293, 14.84], [3.575, 5.255, 8.206], [0.416, 9.106, 6.879], [5.406, 8.977, 12.574], [7.108, 8.424, 6.458], [3.628, 1.564, 14.141], [5.492, 5.781, 6.091], [1.964, 9.177, 6.328], [7.319, 8.116, 10.71], [5.394, 6.205, 10.434], [1.657, 3.068, 8.094], [7.347, 8.009, 8.017], [0.471, 0.986, 12.862], [7.712, 5.817, 9.435], [6.373, 9.893, 6.298], [1.124, 2.324, 13.453], [1.252, 0.657, 11.495], [10.367, 8.602, 10.389], [0.985, 2.749, 5.08], [1.237, 5.369, 5.206], [8.116, 1.819, 10.062], [6.233, 7.219, 5.825], [6.572, 4.59, 5.765], [0.334, 4.105, 5.777], [1.318, 8.926, 9.771], [8.911, 2.178, 18.338], [1.926, 8.427, 22.0], [0.164, 3.493, 23.815], [3.675, 7.313, 22.287], [5.421, 5.907, 21.801], [0.184, 1.784, 20.232], [3.707, 9.819, 20.345], [7.18, 0.686, 23.752], [7.011, 3.062, 18.477], [3.671, 3.497, 23.814], [0.17, 0.684, 23.758], [3.669, 2.062, 22.289], [7.283, 9.857, 19.517], [0.175, 7.31, 22.294], [8.942, 6.054, 19.714], [7.167, 3.496, 23.811], [6.515, 0.618, 14.599], [7.946, 8.55, 13.297], [5.081, 9.257, 18.137], [7.291, 3.987, 16.691], [8.918, 4.646, 23.388], [8.744, 7.225, 18.099], [5.549, 5.79, 19.679], [1.914, 0.65, 21.804], [8.883, 0.672, 19.73], [1.701, 6.629, 17.717], [9.134, 3.79, 15.532], [1.917, 4.645, 23.389], [1.973, 10.637, 19.714], [5.419, 3.178, 21.994], [5.28, 0.245, 19.762], [3.668, 5.937, 23.755], [0.165, 2.06, 22.286], [3.682, 8.745, 23.815], [7.015, 8.332, 18.192], [0.194, 7.151, 20.147], [5.42, 4.647, 23.383], [7.175, 8.746, 23.813], [5.426, 8.43, 21.992], [3.407, 8.253, 17.124], [2.252, 4.037, 18.996], [8.918, 5.906, 21.808], [1.784, 5.914, 19.567], [5.7, 5.722, 14.157], [8.928, 9.898, 23.384], [8.929, 8.428, 22.0], [3.851, 3.818, 16.597], [7.535, 9.506, 16.693], [5.167, 3.982, 18.962], [0.18, 8.743, 23.821], [2.854, 4.184, 13.886], [3.65, 2.781, 18.245], [0.448, 2.984, 18.551], [7.171, 2.062, 22.282], [5.428, 9.895, 23.384], [7.085, 7.163, 20.154], [2.194, 9.018, 18.602], [5.423, 0.653, 21.801], [7.166, 5.938, 23.76], [7.175, 7.313, 22.288], [3.672, 0.686, 23.757], [1.916, 3.174, 22.003], [8.924, 0.653, 21.797], [1.912, 5.902, 21.805], [4.311, 9.136, 15.592], [5.806, 6.624, 17.837], [3.69, 6.571, 19.989], [-0.145, 9.992, 19.176], [0.169, 5.935, 23.765], [1.927, 9.896, 23.389], [5.443, 1.513, 17.928], [8.918, 3.18, 21.995], [3.797, 1.793, 20.104], [5.363, 1.214, 12.895], [9.139, 1.949, 15.092], [4.132, 7.537, 13.82], [1.94, 5.084, 15.639], [9.55, 6.844, 13.524], [-0.114, 4.72, 19.408], [7.063, 1.831, 20.17], [7.479, 4.672, 19.539], [8.546, 10.345, 14.754], [10.351, 7.887, 11.813], [3.716, 6.588, 15.968], [5.598, 10.56, 16.296], [0.204, 8.36, 17.717], [6.099, 3.196, 13.22], [1.979, 1.535, 18.192], [5.385, 5.175, 16.167], [9.995, 8.425, 15.299], [0.558, 10.258, 13.94], [0.328, 3.653, 16.738]]}, "run_times": ["melt and quench of 2 cells with the learned potential PET-MAD, 64 runs (164 atoms): 2,525 to 8,018 s each on 4 vCPUs (AMD EPYC, Intel Xeon).", "r²SCAN relaxation in VASP, 128 runs (164 atoms): 1,011 to 12,956 s each on 16 vCPUs (AMD EPYC, Intel Xeon).", "HSE06 single point in VASP, 4 runs (164 atoms): 1,352 to 2,880 s each on 16 vCPUs (AMD EPYC)."]}